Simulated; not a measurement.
{"formula": "CaSe2O5", "space_group": "Pbcn", "property": "relaxed structure and formation energy", "method": {"name": "r²SCAN", "program": "dft", "known_error": "On oxides and halides in our tests, it missed measured formation enthalpies by 0.07 eV per atom and volumes by 1% on average. Its competing phases and elements may have used any of our builds. Put on one zero, their energies agreed within 0.13 meV per atom in nine of ten, but about one magnetic run in fifty ended in another state."}, "notes": ["A learned potential took the relaxation's first steps, and DFT finished it. No distortion of lower symmetry was looked for, except any that an order of spins or orbitals brings, so the crystal may be unstable against one.", "The hull is built from a list of measured and predicted phases of these elements, in the same method. Most of those were relaxed by a learned potential and then loosely by DFT, which in a few left the potential's cell as it was.", "A label such as O1 counts that element's sites, in the structure's order.", "The formation energy is relative to fcc Ca, trigonal Se and O₂ molecules.", "The gap in r²SCAN is typically 20 to 30% too narrow, by our tests."], "structure": {"cell": {"a": 6.875, "b": 11.176, "c": 6.808}, "sites": [["Ca", "4c", 0, 0.0576, 0.25], ["Se", "8d", 0.1239, 0.3429, 0.0502], ["O", "4c", 0, 0.4242, 0.25], ["O", "8d", 0.1754, 0.0708, 0.5452], ["O", "8d", 0.1968, 0.2197, 0.1639]], "relaxed_in": "r²SCAN", "before_relaxation": {"source": "a calculated one from the Alexandria database", "space_group": "Pbcn", "cell": {"a": 6.971, "b": 11.39, "c": 6.914}, "sites": [["Ca", "4c", 0, 0.0594, 0.25], ["Se", "8d", 0.129, 0.3418, 0.0537], ["O", "4c", 0, 0.4239, 0.25], ["O", "8d", 0.1706, 0.0714, 0.5481], ["O", "8d", 0.2009, 0.2191, 0.1689]]}}, "values": {"formation_energy_eV_per_atom": -1.558, "energy_above_hull_meV_per_atom": 13, "cohesive_energy_eV_per_atom": 4.23, "band_gap_eV": 3.89, "gap_is_direct": true, "least_direct_gap_eV": 3.89, "density_g_per_cm3": 3.53, "volume_Å3_per_atom": 16.35, "magnetic_order": "none", "dimensions_of_bonding": 3, "is_polar": false, "nearest_neighbours_Å": {"Se–O": 1.66, "Ca–O": 2.34}, "neighbours": {"Ca": "6 O (4 at 2.34 and 2 at 2.35 Å) [CaO₆ octahedron, angles 78 to 107°]", "Se": "3 O (1 at 1.66, 1 at 1.68 and 1 at 1.84 Å) [SeO₃ trigonal pyramid]", "O1": "2 Se at 1.84 Å (121° apart)", "O2": "1 Se at 1.68 Å and 2 Ca at 2.34 and 2.35 Å", "O3": "1 Se at 1.66 Å and 1 Ca at 2.34 Å"}, "shortest_distances_of_other_pairs_Å": {"Ca–Ca": 3.64}, "lowest_mixture_of_other_formulas": [{"formula": "Ca2(Se2O5)(SeO3)", "space_group": "P-1", "share_of_atoms": 0.812, "formation_energy_eV_per_atom": -1.759, "structure_is_from": "the Materials Project"}, {"formula": "SeO2", "space_group": "P4_2/mbc", "share_of_atoms": 0.188, "formation_energy_eV_per_atom": -0.705, "structure_is_from": "the Materials Project"}], "energy_above_that_mixture_meV_per_atom": 4}, "measured": ["Measured on CaSe2O5 (Pbca): volume 14.98 Å³/atom (diffraction)."], "notes_on_the_results": {"notes": ["Through its 6 O, Ca shares edges with 2 Ca, and corners with 6 Se. Through its 3 O, Se shares corners with 3 Ca and 1 Se (Se–O–Se 121°).", "The crystal lies 13 meV per atom above another structure of this formula, a measured one (COD 2106897) in space group Pbca. That structure has a formation energy of −1.571 eV per atom and 15.1 Å³ per atom, and is listed with 64 atoms in its primitive cell. On its own mesh of k-points, that structure's gap is 3.9 eV in r²SCAN.", "No moments survive from a start with parallel spins.", "The band gap is direct, at Γ."]}, "run_times": {"relaxation_and_ground_state": ["The learned potential PET-MAD, first guess at the structure, which DFT may not use (32 atoms): 11 s on 4 vCPUs (Intel Xeon).", "r²SCAN single point (32 atoms, 18 k-points, spin-polarised): 19 s on 4 vCPUs (AMD EPYC).", "r²SCAN single point (32 atoms, 72 k-points): 12 s on 16 vCPUs (AMD EPYC).", "r²SCAN relaxation (32 atoms, 18 k-points, 6 steps): 13 s on 16 vCPUs (AMD EPYC).", "r²SCAN single point with band energies, 2 runs (32 atoms, 18 k-points): 9 s (bands at 9 k-points) and 21 s (bands at 54 k-points) on 16 vCPUs (AMD EPYC).", "Together these used 17 vCPU-minutes."]}}